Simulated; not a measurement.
{"formula": "SiC", "space_group": "F-43m", "property": "point defect", "of": {"defect": "interstitial Al"}, "method": {"name": "DD-RSH-CAM supercell at one k-point, with the atoms relaxed from where r²SCAN left them after a search in PBEsol, and corrected for its size, with r²SCAN's changes of energy in a larger supercell of 144 atoms", "program": "VASP 6.6.1, with our DFT code for the band gap and the permittivities, and pydefect 0.10.1 for the correction", "known_error": "This sort of defect wasn't checked systematically, but donors' levels deeper than 0.1 eV were 0.4 eV from measured ones on average, and anion vacancies' 0.2 eV; those tests had no larger supercell and no relaxation in the hybrid. This method failed a later check on impurities of many sorts, though it would have passed without the cases in Ge. It missed 6 of 24 measured levels, and we allowed at most a fifth. With each missed one put at a band edge, it was off by 19% of the gap on average, and a guess of mid-gap by 28%. That leaves out 82 more, which it hadn't settled or hadn't been run for. Of the 17 in hosts other than Ge it missed 3, and was off by 14%, against that guess's 25%."}, "notes": ["Charges from +3 to +1 were calculated, in a supercell of 72 atoms whose images lie 9.7 Å apart. There, at one mean-value k-point, away from Γ, VASP relaxed eleven defect structures with PBEsol, and then, with r²SCAN, the best at each charge that the defect held. A relaxation stops, often at its first step in the second functional, once it is predicted to gain under 4 meV more in the first or 8 meV in the second, and that gain is counted. One that runs out of steps may have up to 50 meV left. The size correction (after Kumagai and Oba) uses a static permittivity of 9.8.", "Only its likeliest places were calculated, so a lower one may have been missed.", "The remaining notes are on the crystal's structure and ground state.", "The gap in r²SCAN is typically 20 to 30% too narrow, by our tests."], "caution": "Some of these results are doubtful; see the notes after them.", "values": {"stable_charges": null, "transition_levels": null}, "structure": {"cell": {"a": 4.356}, "sites": [["Si", "4a", 0, 0, 0], ["C", "4c", 0.25, 0.25, 0.25]], "relaxed_in": "r²SCAN", "starting_structure": "a measured one from the Crystallography Open Database"}, "ground_state": {"method": "r²SCAN", "program": "our DFT code", "energy_above_hull_meV_per_atom": 0, "magnetic_order": "none"}, "notes_on_the_results": {"notes": ["VASP then relaxed the perfect cell and four of the defect's structures in DD-RSH-CAM, on the same lattice. The perfect cell's atoms hardly moved. The valence-band top is the perfect cell's highest level, moved by r²SCAN's step from its k-point to the true top, and the gap of 2.5 eV is DD-RSH-CAM's by our DFT code. DD-RSH-CAM's share of exact exchange falls from 100% at short range to 15% at long range, which is the inverse of the crystal's electronic permittivity, and is half way between at 0.3 Å.", "With r²SCAN, VASP also relaxed the states that are stable or nearly so in a larger supercell, of 144 atoms whose images lie 12.7 Å apart, and corrected them likewise. That changed their energies by −0.16 eV at +3 and −0.17 eV at +2. DD-RSH-CAM wasn't run in that cell, and its energies at those charges are given the same changes.", "Its levels in DD-RSH-CAM aren't settled, since at a charge of +2 and +1 a carrier has a wide orbital, which in so small a cell gains up to 0.3 eV too much by exchange with itself.", "Counting from the valence-band top, the study from r²SCAN's energies, in HSE06's gap of 2.2 eV, has (+3/+2) at 1.69 eV; (+2/+1) not settled; (+1/0) not settled. That puts (+3/+2) 0.54 eV below HSE06's conduction-band bottom. Not all of that study's levels are settled.", "These further numbers aren't settled. By DD-RSH-CAM's own states, at +3, +2 and +1, (+3/+2) lies 0.73 eV below the conduction-band bottom, and (+2/+1) lies 0.18 eV below the conduction-band bottom. The energy of so spread an electron depends on the cell. At its one k-point, the perfect crystal's lowest empty level lies 0.79 eV above the conduction-band bottom, and the electron gains up to 0.31 eV by exchange with itself.", "The functionals r²SCAN and HSE06 agree that this defect can turn positive (a donor level), but not on its charges: in r²SCAN it is stable at a charge of +3, +2 and +1; in HSE06 at +3, +2, +1 and 0. A level counts here however deep it is, and needn't dope the crystal. In r²SCAN a state at a disputed charge isn't counted, so that difference may not be real. Further charges may be stable in each. The defect has no settled list of charges in DD-RSH-CAM. No level has a value in two of them. These results aren't independent: each hybrid starts from r²SCAN's structures and spins and tries no other charge, and r²SCAN takes HSE06's band edges.", "Across a series of dopants between the atoms in this crystal, r²SCAN, HSE06 and DD-RSH-CAM agree on the trend of the levels that all three give as values. Among 9 dopants, 35 pairs of those levels have the same charges and lie at least 5% of the gap apart in some functional, and all three put 35 of these pairs in the same order. That leaves out any level that one of them doesn't settle, on which they may agree less. On whether a dopant can turn positive, negative, both or neither anywhere in the gap, they agree for 9 of the 9 whose stable charges all three give."]}, "run_times": {"this_property": ["Our DFT code, r²SCAN DFPT permittivity and Born charges with their ground state (2 atoms, 432 k-points, further k-points of its own for the field's response): 5 s on 4 vCPUs (Intel Xeon Platinum 8488C).", "Our DFT code, RPA@r²SCAN dielectric matrix at one q-point with its ground state (2 atoms, 16 k-points, 186 empty bands, 150 eV screening cutoff): 2 s on 4 vCPUs (Intel Xeon).", "Our DFT code, DD-RSH-CAM single point (2 atoms, 432 k-points): 3 s on 16 vCPUs (AMD EPYC).", "Our DFT code, DD-RSH-CAM's screened stand-in single point with band energies (2 atoms, 432 k-points, bands at 1 k-point): 5 s on 16 vCPUs (AMD EPYC).", "Our DFT code, r²SCAN single point (2 atoms, 432 k-points): 3 s on 4 vCPUs (AMD EPYC).", "Our DFT code, HSE06 single point with band energies (2 atoms, 432 k-points, bands at 1 k-point): 4 s on 16 vCPUs (AMD EPYC).", "Our DFT code, r²SCAN single point with band energies (2 atoms, 10×10×10 k-mesh, bands at 4 k-points): 3 s on 4 vCPUs (AMD EPYC).", "Our DFT code, r²SCAN DFPT Γ-point phonons, permittivity and Born charges with their ground state (2 atoms, 432 k-points, further k-points of its own for the field's response): 5 s on 4 vCPUs (AMD EPYC).", "pydefect, finite-size charge corrections, 20 runs: 2 to 3 s each on 4 vCPUs, summing to 46 s.", "Its runs, timed or not, include those on the perfect crystal, and the semilocal search for the defect's structures."]}}